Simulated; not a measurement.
{"formula": "Ca2MnZn3Ge4", "space_group": "P-4m2", "property": "plasma frequency and Fermi velocity", "method": {"name": "r²SCAN", "program": "The DFT code and BoltzTraP2 26.3.1", "known_error": "In our tests on 28 metals, its plasma frequencies missed the measured ones by 13% in the median and were mostly too high, most of all in the magnets Fe and FeSn, at 1.7 and 2.6 times the measured."}, "notes": ["BoltzTraP2 interpolated the bands from 14850 irreducible k-points. The sums over the Fermi surface are at 300 K, without spin–orbit coupling. The plasma frequency is Drude's, unscreened. All electrons are taken to have one mean free path λ, which isn't calculated. Correlations that make electrons heavier are left out.", "These are the figures of the magnetic order that is given, and can change much with that order.", "The remaining notes are on the crystal's structure and ground state.", "r²SCAN can give a metal moments that are too large, or that the real one lacks, and can choose the wrong order."], "structure": {"cell": {"a": 4.229, "c": 10.708}, "sites": [["Ca", "2g", 0, 0.5, 0.2498], ["Mn", "1a", 0, 0, 0], ["Zn", "1b", 0.5, 0.5, 0], ["Zn", "2g", 0, 0.5, 0.6367], ["Ge", "1c", 0.5, 0.5, 0.5], ["Ge", "1d", 0, 0, 0.5], ["Ge", "2g", 0, 0.5, 0.8628]], "relaxed_in": "r²SCAN", "starting_structure": "a calculated one from the Alexandria database"}, "values": {"plasma_frequency_eV": 4.18, "rms_fermi_velocity_1e5_m_per_s": 9.01, "resistivity_times_mean_free_path_1e-16_ohm_m2": 29.5, "lowest_plasma_frequency_eV": 0.53, "highest_plasma_frequency_eV": 5.1, "resistivity_times_mean_free_path_along_best_axis_1e-16_ohm_m2": 19.8, "resistivity_times_mean_free_path_along_worst_axis_1e-16_ohm_m2": 992}, "ground_state": {"method": "r²SCAN", "program": "dft", "energy_above_hull_meV_per_atom": 19, "magnetic_order": "antiferromagnetic"}, "notes_on_the_results": {"notes": ["The plasma frequency is 5.10 eV in the ab plane and 0.53 along c, with a root mean square of 4.18. On their own k-mesh, these sums have 0.16 states per eV and atom at the Fermi level.", "The resistivity times λ is 19.8 × 10⁻¹⁶ Ω m² in the ab plane and 992 along c, with a harmonic mean of 29.5.", "These figures aren't quite converged: between the two densest k-meshes that were used, the lowest, the middle and the highest plasma frequency differ by 0.07, 0.01 and 0.01 eV."]}, "run_times": {"this_property": ["r²SCAN single point with band energies, 47 runs (20 atoms, 256 k-points, spin-polarised): from 46 s (bands at 30 k-points) to 9.2 min (bands at 743 k-points) on 16 vCPUs (AMD EPYC), summing to 4.9 h.", "BoltzTraP2, band interpolation and Boltzmann transport, 6 runs (20 atoms, 14 bands): from 4 s (30 irreducible k-points) to 1.9 min (2,669 irreducible k-points) on 4 vCPUs (AMD EPYC), summing to 2.8 min.", "BoltzTraP2, band interpolation and Boltzmann transport, 2 runs (20 atoms, 14 bands): 4.2 min (7,322 irreducible k-points) and 22 min (14,850 irreducible k-points) on 32 vCPUs (Intel Xeon).", "Together these used 92 vCPU-hours."]}}